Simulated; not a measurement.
{"formula": "BaPd2Cu3", "space_group": "P6/mmm", "property": "Bader charges", "method": {"name": "r²SCAN, with Bader's analysis of the density", "program": "our DFT code", "known_error": "In our tests on over 100 crystals, our DFT code's and VASP's mean charges of an element differed by 0.01 e in the median, and by about 0.3 e at most, in perchlorates, where our DFT code's match a calculation with all the electrons."}, "notes": ["A Bader charge is not an oxidation state: in a salt it's usually smaller, and in an alloy it also counts how the atoms share the space.", "Our own script averages the atoms' charges, and gives any maximum of the density on a bond between two like atoms of a non-metal or metalloid to those atoms.", "Electrons between the atoms, as in an electride, count as an atom's unless the density has a maximum there."], "structure": {"cell": {"a": 5.409, "c": 4.181}, "sites": [["Ba", "1a", 0, 0, 0], ["Pd", "2c", "1/3", "2/3", 0], ["Cu", "3g", 0.5, 0, 0.5]], "relaxed_in": "r²SCAN", "starting_structure": "a calculated one from the Alexandria database"}, "values": {"mean_charges_e": {"Ba": 1.23, "Pd": -0.53, "Cu": -0.05}, "mean_basin_volumes_Å3": {"Ba": 23.4, "Pd": 18.6, "Cu": 15.1}}, "ground_state": {"method": "r²SCAN", "program": "our DFT code", "energy_above_hull_meV_per_atom": 88, "magnetic_order": "none"}, "run_times": {"this_property": ["Our DFT code, r²SCAN single point with Bader charges (6 atoms, 972 k-points): 16 s on 4 vCPUs (Intel Xeon)."]}}